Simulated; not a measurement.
{"formula": "Ag3SbBr2F6", "space_group": "C2/m", "property": "core-level binding energy in X-ray photoemission", "of": {"line": "Ag 3d5/2"}, "method": {"name": "HSE06 without the valence electrons' spin–orbit coupling, with a core electron taken out of one atom in a supercell of 48 atoms, and the valence electrons relaxed (ΔSCF)", "program": "dft", "known_error": "In our tests without moments, this calculation in HSE06 put 15 measured lines of elements past Ti too low by 0.4 to 2.8 eV, so only differences between one element's crystals should be set against measurements."}, "notes": ["The hole leaves the supercell charged. The DFT code adds 0.60 eV for its periodic images, with the electrons' permittivity of 2.9 to 3.4 that it gives in r²SCAN.", "Counted from the valence band's top, an energy tells as much of that top as of the atom's charge, and a spectrum that is counted from the Fermi level would lie higher.", "The sites of Ag are numbered as the structure lists them, and a value without a site is the mean over its atoms.", "The energies are the calculation's own, with no measured line to set their scale. In the supercell, the DFT code's search for a lower state of the electrons was off. Satellites, vibrations and surfaces are left out.", "The remaining notes are on the crystal's structure and ground state.", "r²SCAN puts Cu's and Ag's filled d levels too high, so such a compound's gap is typically 1 to 2 eV too narrow, and can close."], "values": {"binding_energy_from_the_valence_band_top_eV": 364.85, "binding_energy_from_the_valence_band_top_by_site_eV": {"Ag1": 364.7, "Ag2": 364.93}, "counted_from": "the valence band's top"}, "structure": {"cell": {"a": 13.752, "b": 7.054, "c": 4.722, "beta": 92.15}, "sites": [["Ag", "2a", 0, 0, 0], ["Ag", "4f", 0.25, 0.25, 0.5], ["Sb", "2d", 0, 0.5, 0.5], ["Br", "4i", 0.1865, 0, 0.1392], ["F", "4i", 0.3896, 0, 0.7284], ["F", "8j", 0.0602, 0.3072, 0.7266]], "relaxed_in": "r²SCAN", "starting_structure": "a calculated one from the Alexandria database"}, "ground_state": {"method": "r²SCAN", "program": "dft", "energy_above_hull_meV_per_atom": 2, "magnetic_order": "none"}, "notes_on_the_results": {"notes": ["The same calculation in plain r²SCAN gives a mean of 367.64 eV. Part of that difference is the core's own, and alike in all of the element's crystals."]}, "run_times": {"this_property": ["HSE06 single point (12 atoms, 48 k-points): 27 s on 16 vCPUs (Intel Xeon).", "r²SCAN DFPT permittivity and Born charges with their ground state (12 atoms, 90 k-points, further k-points of its own for the field's response): 2.5 min on 16 vCPUs (Intel Xeon).", "pydefect, image-charge correction: 2 s on 4 vCPUs (AMD EPYC).", "HSE06 ΔSCF core-level binding energy from a ground state and a spin-polarised core-hole run, 2 runs (48 atoms, 12 k-points): 20 to 32 min each on 32 vCPUs (Intel Xeon).", "r²SCAN single point (12 atoms, 48 k-points): 12 s on 4 vCPUs (Intel Xeon).", "r²SCAN ΔSCF core-level binding energy from a ground state and a spin-polarised core-hole run, 2 runs (48 atoms, 12 k-points): 1.9 to 2.4 min each on 16 vCPUs (Intel Xeon).", "Together these used 30 vCPU-hours."]}}